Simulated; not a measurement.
{"formula": "ZrVGa2", "space_group": "Pnma", "property": "altermagnetism and spin splitting", "method": {"name": "r²SCAN", "program": "dft", "known_error": "Its classing of a given order agreed with a second analysis for all 137 antiferromagnets in our tests, so it is as sure as the calculated order and structure."}, "notes": ["In the calculated order, spins are opposed in all of the V–V pairs at 2.70 Å and in none at 3.72 Å. The real crystal's pattern can be another."], "caution": "The crystal's structure or ground state is in some doubt; see the notes after the results.", "values": {"is_altermagnet": false, "largest_spin_moment_within_a_sphere_μB": 1.37}, "structure": {"cell": {"a": 7.092, "b": 3.722, "c": 10.192}, "sites": [["Zr", "4c", 0.2271, 0.25, 0.1953], ["V", "4c", 0.4517, 0.25, 0.9102], ["Ga", "4c", 0.0715, 0.25, 0.8403], ["Ga", "4c", 0.2883, 0.25, 0.4814]], "relaxed_in": "r²SCAN", "starting_structure": "a calculated one from the Alexandria database"}, "ground_state": {"method": "r²SCAN", "program": "dft", "energy_above_hull_meV_per_atom": 89, "magnetic_order": "antiferromagnetic"}, "notes_on_the_results": {"notes": ["It isn't an altermagnet, since a translation takes one spin's atoms to the other's, which makes the two spins' bands the same at every k-point. None of the orders that were searched is one.", "The remaining notes are on the crystal's structure and ground state.", "Only some starts reach its moments, and DFT often gives such a metal moments that the real one lacks, so this one's may not be real."]}}